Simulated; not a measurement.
{"formula": "Y4SbTe2Se", "space_group": "P2/m", "property": "plasma frequency and Fermi velocity", "method": {"name": "r²SCAN+rVV10", "program": "The DFT code and BoltzTraP2 26.3.1", "known_error": "In our tests on 28 metals, its plasma frequencies missed the measured ones by 13% in the median and were mostly too high, most of all in the magnets Fe and FeSn, at 1.7 and 2.6 times the measured."}, "notes": ["BoltzTraP2 interpolated the bands from 1921 irreducible k-points. The sums over the Fermi surface are at 300 K, without spin–orbit coupling. The plasma frequency is Drude's, unscreened. All electrons are taken to have one mean free path λ, which isn't calculated. Correlations that make electrons heavier are left out."], "values": {"plasma_frequency_eV": 3.61, "rms_fermi_velocity_1e5_m_per_s": 5.74, "resistivity_times_mean_free_path_1e-16_ohm_m2": 23.0, "lowest_plasma_frequency_eV": 3.13, "highest_plasma_frequency_eV": 3.92, "resistivity_times_mean_free_path_along_best_axis_1e-16_ohm_m2": 19.7, "resistivity_times_mean_free_path_along_worst_axis_1e-16_ohm_m2": 30.3}, "structure": {"cell": {"a": 7.39, "b": 4.265, "c": 7.484, "beta": 109.34}, "sites": [["Y", "2m", 0.269, 0, 0.7759], ["Y", "2n", 0.2551, 0.5, 0.2312], ["Sb", "1a", 0, 0, 0], ["Te", "1f", 0, 0.5, 0.5], ["Te", "1g", 0.5, 0, 0.5], ["Se", "1e", 0.5, 0.5, 0]], "relaxed_in": "r²SCAN+rVV10", "starting_structure": "a calculated one from the Alexandria database"}, "ground_state": {"method": "r²SCAN+rVV10", "program": "dft", "energy_above_hull_meV_per_atom": 33, "magnetic_order": "none"}, "notes_on_the_results": {"notes": ["The plasma frequency is 3.92 eV along b, 3.72 at 19° from a and 3.13 at 19° from the normal to the ab plane, with a root mean square of 3.61. On their own k-mesh, these sums have 0.42 states per eV and atom at the Fermi level.", "The resistivity times λ is 19.7 × 10⁻¹⁶ Ω m² along b, 21.6 at 15° from [10−1] and 30.3 at 14° from [101], with a harmonic mean of 23.0."]}, "run_times": {"this_property": ["r²SCAN+rVV10 single point with band energies, 7 runs (8 atoms, 224 k-points): from 11 s (bands at 275 k-points) to 56 s (bands at 1,921 k-points) on 16 vCPUs (AMD EPYC), summing to 2.5 min.", "BoltzTraP2, band interpolation and Boltzmann transport, 4 runs (8 atoms, 4 bands): from 4 s (100 irreducible k-points) to 12 s (1,921 irreducible k-points) on 4 vCPUs (AMD EPYC), summing to 25 s.", "Together these used 42 vCPU-minutes."]}}